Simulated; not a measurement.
{"formula": "BaCu2", "space_group": "P6/mmm", "property": "optical response and colour of a metal", "method": {"name": "r²SCAN", "program": "dft", "known_error": "In our tests on 21 metals, its reflectance near 633 nm missed the measured one by 4 percentage points in the median, but by 19 to 28 in copper, TiN and AuAl₂, and in an earlier test by 38 in VN."}, "notes": ["The spectrum is that of independent particles, without local fields or spin–orbit coupling. The free electrons' damping isn't calculated, but taken as 0.1 eV. The transitions between bands are smeared by 0.1 eV, and their lifetimes, which would smooth peaks and dips, are left out.", "A reflectance is a flat surface's at normal incidence, and the colour is that of its mirror reflection in daylight. They and ε are means over polarisations. The film is free-standing and has that mean ε, and the sunlight is AM1.5G. The sphere is far smaller than the wavelength, and a value for a range is a mean over photon energy. The dip is the lowest clear local minimum from 390 to 750 nm, and its place is only rough.", "r²SCAN puts the filled d bands of Cu too high, so any transitions from them begin too low, in a true metal by some tenths of an eV.", "The lowest plasmon is taken as the first energy at which ε₁ rises through zero with an ε₂ under 2, or under 5 if that zero is sharp. The strongest peak of energy loss can lie far higher."], "structure": {"cell": {"a": 4.357, "c": 4.479}, "sites": [["Ba", "1a", 0, 0, 0], ["Cu", "2d", "1/3", "2/3", 0.5]], "relaxed_in": "r²SCAN", "starting_structure": "a calculated one, made by putting other elements into a structure from the Materials Project or the Crystallography Open Database and relaxing it with the learned potential PET-OMat"}, "values": {"unscreened_plasma_energy_of_free_electrons_eV": 4.12, "least_unscreened_plasma_energy_over_polarisations_eV": 3.56, "polarisation_of_plasmon_and_onset": "across c", "lowest_plasmon_eV": 6.6, "interband_onset_eV": null, "reflectance_percent": {"450 nm": 51, "550 nm": 47, "633 nm": 53, "650 nm": 54}, "permittivity_at_633_nm": {"ε1": -4.5, "ε2": 13}, "dip_in_reflectance": {"wavelength_nm": 530, "reflectance_percent": 47}, "interband_ε2": {"0.5 eV": 27, "0.75 eV": 28, "1 eV": 23, "1.25 eV": 21, "1.5 eV": 19, "2 eV": 12, "3 eV": 7.8, "5 eV": 3.1}, "plasmonic_quality_−ε1/ε2_at_633_nm": 0.35, "colour_CIELAB": {"L*": 75, "a*": 4, "b*": -1, "C*": 4}, "sunlight_absorbed_by_an_opaque_piece_percent": 45, "daylight_through_a_10_nm_film_percent": 36, "width_of_hyperbolic_range_eV": 0.0, "absorption_of_a_small_sphere_in_water_um2_per_um3": {"400 to 700 nm": 22, "700 to 1350 nm": 7.6}, "mean_interband_ε2_from_800_to_2500_nm": 23}, "ground_state": {"method": "r²SCAN", "program": "dft", "energy_above_hull_meV_per_atom": 42, "magnetic_order": "none"}, "notes_on_the_results": {"notes": ["The free electrons' plasma energy is 4.12 eV (4.4 across c and 3.6 along c). The plasmon is given for light polarised across c, where the crystal conducts best. With the transitions between bands, the lowest plasmon lies at 6.60 eV, where that polarisation's ε₁ rises through zero and ε₂, with the free electrons' part, is 1.2. By axis, the lowest plasmons are: 6.60 eV across c and 7.65 eV (a zero at 1.20 eV is too damped) along c.", "Up to 8 eV, the mean ε₂ of the transitions between bands has a local peak of 28 at 0.6 eV. For light polarised across c, the ε₂ of the transitions between bands is already over 1 at 0.3 eV, the lowest energy that is looked at, so no onset is given. A clear window, in which it stays under 1 just above the plasmon, is looked for only where the plasmon lies under 5 eV.", "At 633 nm, by axis, ε is −7.4 + 15i across c and 1.3 + 8.9i along c. Depending on the polarisation, it reflects 61% across c and 38% along c, a contrast of 23 points.", "Between 0.5 and 5 eV, a small sphere of it in water absorbs with its most prominent peak at 4.92 eV, where its cross-section for each volume is 168 μm² per μm³ and ε is −2.7 + 2.2i for the polarisation that absorbs most. The sphere's plasmon needs ε₁ near −3.5 and a small ε₂.", "From 1.55 eV to 4.13 eV, ε₁ is negative for one polarisation and positive for another, and that is the widest of several such stretches. But to count as hyperbolic it has to be larger in size than ε₂ in both, and no such range is 0.05 eV wide. Within that stretch it comes nearest at 3.46 eV, where ε is −2.6 + 6.5i across c and 2.6 + 6.8i along c."]}, "run_times": {"this_property": ["r²SCAN single point with independent-particle optics (3 atoms, 10×10×10 k-mesh, 52 bands, k·p interpolation between the k-points): 16 s on 4 vCPUs (AMD EPYC)."]}}